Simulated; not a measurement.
{"formula": "Ca5(BO3)3F", "space_group": "Cm", "property": "relaxed structure and ground state", "method": {"name": "PBE0", "program": "dft", "in_general": "The crystal is relaxed with density functional theory in a plane-wave PAW code, using PBE0, a hybrid functional with a quarter of exact exchange, with spin. DFT starts from a learned potential's guess (PET-MAD or PET-OMat) where that lies near the starting structure, and from the starting structure too where the guess goes far. A few collinear magnetic orders are tried wherever a moment survives, and the relaxation keeps the starting symmetry unless such an order lowers it. All this is at 0 K, for perfectly ordered crystals, without zero-point energy, spin–orbit coupling, a Hubbard U or long-range dispersion forces. Here r²SCAN relaxes each crystal first and searches its magnetic orders. PBE0 then relaxes it again on a coarser k-mesh, and its energy is corrected to the usual mesh by the change that r²SCAN shows between the two. In HSE06, where we tested it, that leaves an error of about 2 meV per atom in an insulator, and up to 20 in a metal. Where both functionals give a crystal no moments and a gap of over 0.15 eV, and r²SCAN shows that the coarser mesh displaces its structure, that is corrected in the same way."}, "values": {"volume_Å3_per_atom": 12.65, "density_g_per_cm3": 2.89, "formation_energy_eV_per_atom": -3.108, "band_gap_eV": 6.73, "least_direct_gap_eV": 6.73, "magnetic_order": "none"}, "structure": {"cell": {"a": 8.134, "b": 16.081, "c": 3.543, "beta": 100.79}, "sites": [["Ca", "2a", 0, 0, 0], ["Ca", "4b", 0.1099, 0.3819, 0.2878], ["Ca", "4b", 0.2331, 0.1777, 0.6324], ["B", "2a", 0.3531, 0, 0.6719], ["B", "4b", 0.4162, 0.3036, 0.0428], ["O", "2a", 0.1815, 0, 0.5865], ["O", "4b", 0.0535, 0.1458, 0.0577], ["O", "4b", 0.2616, 0.3268, 0.8415], ["O", "4b", 0.4281, 0.2277, 0.2257], ["O", "4b", 0.4394, 0.074, 0.7153], ["F", "2a", 0.7937, 0, 0.3878]], "relaxed_in": "PBE0", "starting_structure": "a measured one from the Crystallography Open Database", "before_relaxation": {"space_group": "Cm", "cell": {"a": 8.129, "b": 16.051, "c": 3.539, "beta": 100.94}, "sites": [["Ca", "2a", 0, 0, 0], ["Ca", "4b", 0.1125, 0.3825, 0.2958], ["Ca", "4b", 0.2343, 0.1782, 0.6337], ["B", "2a", 0.3556, 0, 0.674], ["B", "4b", 0.42, 0.3043, 0.047], ["O", "2a", 0.1826, 0, 0.581], ["O", "4b", 0.0566, 0.1439, 0.055], ["O", "4b", 0.263, 0.3278, 0.843], ["O", "4b", 0.4359, 0.2293, 0.235], ["O", "4b", 0.444, 0.0737, 0.722], ["F", "2a", 0.7952, 0, 0.388]]}}, "measured": ["Measured at an unlisted temperature: a = 8.129 Å, b = 16.051 Å, c = 3.539 Å and β = 100.94° (Acta Crystallographica C 45, 1861, 1989; COD 2018872). The relaxed volume is 0.4% larger. In the measured cell, the relaxed fractional coordinates put every atom within 0.05 Å of its measured place."], "notes_on_the_results": {"notes": ["Relaxed Ca₅(BO₃)₃F: space group Cm, 18 atoms in the primitive cell, 12.65 Å³ per atom, 2.89 g/cm³", "Neighbours: Ca1 has 4 O (1 at 2.27, 1 at 2.31 and 2 at 2.39 Å) and 2 F at 2.36 and 2.48 Å [CaO₄F₂ octahedron, angles 81 to 101°]. Ca2 has 5 O at 2.28 to 2.35 Å and 1 F at 2.40 Å [CaO₅F octahedron, angles 80 to 99°]. Ca3 has 8 O (6 at 2.33 to 2.52 and 2 at 2.89 to 3.03 Å). B1 and B2 have 3 O at 1.37 to 1.38 Å. O1 has 1 B at 1.37 Å and 4 Ca (1 at 2.27, 1 at 2.31 and 2 at 2.89 Å). O2, O3 and O5 have 1 B at 1.37 to 1.38 Å and 3 Ca at 2.29 to 2.51 Å. O4 has 1 B at 1.38 Å and 4 Ca (3 at 2.28 to 2.52 and 1 at 3.03 Å). F has 4 Ca (1 at 2.36, 2 at 2.40 and 1 at 2.48 Å). The shortest Ca–B distance is 2.76 Å and Ca–Ca 3.54 Å.", "Formation energy: −3.108 eV per atom, from fcc Ca (space group Fm-3m), α-rhombohedral B (space group R-3m), O₂ molecules and F₂ molecules.", "Magnetism: no moments.", "r²SCAN had relaxed the crystal to 12.56 Å³ per atom.", "Band gap (PBE0): 6.73 eV, direct, at Γ. On this structure r²SCAN's gap is 4.85 eV, and direct."]}, "run_times": {"this_calculation": ["r²SCAN single point, 2 runs (18 atoms): 6 s (15 k-points) and 28 s (48 k-points, spin-polarised) on 4 vCPUs (AMD EPYC).", "r²SCAN single point, 2 runs (18 atoms, 192 k-points): 8 to 11 s each on 16 vCPUs (AMD EPYC).", "r²SCAN relaxation (18 atoms, 48 k-points, 5 steps): 12 s on 16 vCPUs (Intel Xeon).", "PBE0 relaxation (18 atoms, 15 k-points, 5 steps): 32 s on 16 vCPUs (AMD EPYC).", "r²SCAN single point with band energies (18 atoms, 48 k-points, bands at 94 k-points): 15 s on 16 vCPUs (Intel Xeon).", "r²SCAN single point with band energies (18 atoms, 48 k-points, bands at 5 k-points): 10 s on 4 vCPUs (AMD EPYC).", "PBE0 single point (18 atoms, 24 k-points): 9 s on 16 vCPUs (AMD EPYC).", "Together these used 26 vCPU-minutes."]}}